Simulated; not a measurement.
{"formula": "Tl4Cd3F10", "space_group": "I4/mmm", "property": "Bader charges", "method": {"name": "r²SCAN, with Bader's analysis of the density", "program": "our DFT code", "known_error": "In our tests on over 100 crystals, our DFT code's and VASP's mean charges of an element differed by 0.01 e in the median, and by about 0.3 e at most, in perchlorates, where our DFT code's match a calculation with all the electrons."}, "notes": ["A Bader charge is not an oxidation state: in a salt it's usually smaller, and in an alloy it also counts how the atoms share the space.", "Our own script averages the atoms' charges, and gives any maximum of the density on a bond between two like atoms of a non-metal or metalloid to those atoms.", "The values leave out spin–orbit coupling.", "The remaining notes are on the crystal's structure and ground state.", "Without spin–orbit coupling, the gap in r²SCAN of a halide of Tl or Pb is typically about 10% too narrow.", "With spin–orbit coupling a gap in r²SCAN is usually too narrow, so it needn't be nearer the real one than the gap without."], "structure": {"cell": {"a": 4.41, "c": 31.188}, "sites": [["Tl", "4e", 0, 0, 0.2957], ["Tl", "4e", 0, 0, 0.4304], ["Cd", "2a", 0, 0, 0], ["Cd", "4e", 0, 0, 0.1418], ["F", "4c", 0, 0.5, 0], ["F", "4e", 0, 0, 0.0707], ["F", "4e", 0, 0, 0.2126], ["F", "8g", 0, 0.5, 0.1395]], "relaxed_in": "r²SCAN", "starting_structure": "a calculated one from the Alexandria database"}, "values": {"mean_charges_e": {"Tl": 0.88, "Cd": 1.49, "F": -0.8}, "mean_basin_volumes_Å3": {"Tl": 29.0, "Cd": 13.4, "F": 14.7}}, "ground_state": {"method": "r²SCAN", "program": "our DFT code", "energy_above_hull_meV_per_atom": 15, "magnetic_order": "none"}, "run_times": {"this_property": ["Our DFT code, r²SCAN single point with Bader charges (17 atoms, 144 k-points): 25 s on 4 vCPUs (Intel Xeon)."]}}